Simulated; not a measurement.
{"formula": "MnTaSe4", "space_group": "C2/m", "property": "magnetic ground state among collinear orders", "method": {"name": "r²SCAN+rVV10", "program": "dft", "known_error": "On metals of V to Ni other than oxides and halides in our tests, it told rightly whether a magnet has a net moment or is an antiferromagnet in 82 of 96, made strong magnets' net moments 14% too large on average, and gave moments to 13 of 22 that have no magnetic order. Its competing phases and elements may have used any of our builds. Put on one zero, their energies agreed within 0.13 meV per atom in nine of ten, but about one magnetic run in fifty ended in another state."}, "notes": ["The moments are spins alone, and a site's is that within a sphere whose radius is about 0.4 of its atom's shortest bond.", "A label such as Se1 counts that element's sites, in the structure's order.", "The values with spin–orbit coupling rest on a further run, with no atom moved and the spins started along c. All the others leave it out.", "The polarisation is averaged over about 0.1 eV.", "Moments that are too large can reverse the polarisation's sign, as they do in iron.", "In our tests, without rVV10, r²SCAN made most magnetic metals' net moments too large, a few by over half. A weak moment can be several times too large, and even a large one may not be real.", "Without a U, r²SCAN+rVV10 can turn an insulating sulfide or selenide with moments into a metal, as r²SCAN did GaV₄S₈ in our tests, though most such metals had no gap in HSE06 either."], "caution": "Some of these results are doubtful; see the notes after them.", "values": {"magnetic_order": "ferromagnetic", "kind_of_order_is_decided_in_this_method": true, "net_moment_μB_per_formula_unit": 3.89, "magnetisation_T": 0.34, "site_moments_μB": {"Mn": 3.72, "Ta": 0.19, "Se1": -0.06, "Se2": -0.08}, "spin_polarisation_at_fermi_level_percent": 57, "with_spin_orbit": {"sizes_of_spin_moments_μB": {"Mn": 3.72, "Ta": 0.19}, "net_spin_moment_μB_per_formula_unit": 3.88}, "without_it_on_the_same_k_points": {"sizes_of_spin_moments_μB": {"Mn": 3.71, "Ta": 0.2}, "net_spin_moment_μB_per_formula_unit": 3.87}, "list_of_orders": [{"order": "parallel spins", "energy_meV_per_magnetic_atom": 0}, {"order": "spins opposed in none of the Mn–Mn pairs at 3.58 Å, none at 6.20 Å and half at 7.02 Å", "energy_meV_per_magnetic_atom": 12.2}, {"order": "spins opposed in none of the Mn–Mn pairs at 3.58 Å, none at 6.20 Å and all at 7.02 Å", "energy_meV_per_magnetic_atom": 28}, {"order": "spins opposed in all of the Mn–Mn pairs at 3.58 Å, all at 6.20 Å and half at 7.02 Å", "energy_meV_per_magnetic_atom": 44}]}, "structure": {"cell": {"a": 13.567, "b": 3.583, "c": 6.21, "beta": 116.84}, "sites": [["Mn", "2a", 0, 0, 0], ["Ta", "2d", 0, 0.5, 0.5], ["Se", "4i", 0.1262, 0, 0.7978], ["Se", "4i", 0.3758, 0, 0.7082]], "relaxed_in": "r²SCAN+rVV10", "starting_structure": "a calculated one from the Alexandria database"}, "ground_state": {"method": "r²SCAN+rVV10", "program": "dft", "energy_above_hull_meV_per_atom": 24}, "notes_on_the_results": {"notes": ["By their coarse meshes of k-points, the list's energies can be several meV off.", "This is the lowest state found from 12 collinear starts. The list's distances and energies, per Mn, are from rougher runs with fewer k-points, on the structure relaxed from parallel spins. With the two compared states relaxed and with the full k-points, the best other state of short period (spins opposed in none of the pairs at 3.58 Å, none at 6.20 Å and all at 7.02 Å) lies 26 meV per Mn higher. An order that turns over less often, as with two layers up and two down, or unevenly, as with one spin in four, lies closer to parallel spins, at +11.6 meV per Mn with the full k-points, but isn't counted as the best other state. The list leaves out further states, from +72 up."]}}